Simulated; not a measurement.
{"formula": "Ba2Pt3SbO12", "space_group": "R-3m", "property": "Mössbauer parameters", "of": {"nucleus": "121Sb"}, "method": {"name": "r²SCAN", "program": "dft", "known_error": "In our tests its isomer shifts missed 16 measured ones by 0.5 mm/s on average, and its quadrupole couplings missed 83 measured ones of various elements, three of them Sb's, by 10% in the median."}, "notes": ["The parameters are for atoms at rest. Velocities are for the γ ray of 37.13 keV. The coupling is eQVzz, for the ground level's tabulated quadrupole moment Q of −543 mb (Stone, IAEA, INDC(NDS)-0833, 2021).", "The hyperfine field rests on the calculated magnetic order, leaves out its orbital and dipolar parts, and isn't given as a value. At Sb in Pd₂MnSb it was 15% too large (Phys. Rev. C 13, OSTI 7362589).", "The isomer shift is against InSb, from the density at the nucleus by a straight line that is fitted to the measured shifts of 16 sites. In our tests that line put InSb itself at +0.47 mm/s, and not at zero. How well it ranks similar crystals hasn't been tested.", "Spin–orbit coupling is left out, which can move the gradients at and beside Pt and Sb. In our tests it moved some heavy elements' by next to nothing, and Bi's in Bi₂Se₃ by over half.", "The gradients are those of the magnetic state, whose order, uneven filling of the orbitals or slight distortion can give a site a gradient or an asymmetry that the structure's symmetry forbids.", "The remaining notes are on the crystal's structure and ground state.", "Without a U, r²SCAN can turn an insulating oxide or halide with moments into a metal.", "The magnetic orders were compared without spin–orbit coupling, which is strong on Pt, and can change which is lowest.", "r²SCAN can give a metal moments that are too large, or that the real one lacks, and can choose the wrong order."], "structure": {"cell": {"a": 7.027, "c": 17.727}, "sites": [["Ba", "6c", 0, 0, 0.3751], ["Pt", "9d", 0.5, 0, 0.5], ["Sb", "3a", 0, 0, 0], ["O", "18h", 0.1407, 0.8593, 0.1919], ["O", "18h", 0.1406, 0.8594, 0.9439]], "relaxed_in": "r²SCAN", "starting_structure": "a calculated one from the Alexandria database"}, "values": {"sites": {"Sb": {"isomer_shift_mm_per_s": 7.74, "quadrupole_coupling_mm_per_s": -0.93, "Vzz_1e21_V_per_m2": 2.12, "asymmetry": 0, "Vzz_axis": "along c", "contact_hyperfine_field_T": null}}}, "ground_state": {"method": "r²SCAN", "program": "dft", "energy_above_hull_meV_per_atom": 78, "magnetic_order": "ferromagnetic"}, "notes_on_the_results": {"notes": ["At Sb the calculation gives a contact hyperfine field of −5.4 T, counted as positive along the crystal's net spin moment.", "By Löwdin's projections, Sb's valence shell holds 0.99 s and 1.78 p electrons, of which the p orbital along the axis of Vzz holds 0.61 electrons, and the two across it 0.59 each on average. These counts move charge from anions to cations, so they compare only between sites with like neighbours, and to about 0.03 electron. In our tests an imbalance of under 0.2 electron followed the gradient poorly. In a few test crystals an s electron was worth about −19 mm/s of shift, and a p electron +1.", "The remaining notes are on the crystal's structure and ground state.", "Spin–orbit coupling takes the ground state's density of states at the Fermi level from 0.28 to 0.36 per eV per atom."]}, "run_times": {"this_property": ["r²SCAN single point with electric field gradients, 2 runs (18 atoms, spin-polarised): 24 s (7×7×7 k-mesh) and 36 s (9×9×9 k-mesh) on 16 vCPUs (AMD EPYC).", "r²SCAN single point (18 atoms, 7×7×7 k-mesh, spin-polarised): 35 s on 16 vCPUs (AMD EPYC).", "Together these used 25 vCPU-minutes."]}}